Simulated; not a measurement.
{"formula": "BaYSe2F", "space_group": "P4/mmm", "property": "Seebeck coefficient against doping and temperature", "of": {"carriers": "electrons"}, "method": {"name": "Boltzmann equation at a constant relaxation time, on HSE06's bands with spin–orbit coupling, as our own script fitted them to its levels and r²SCAN's", "program": "The DFT code and BoltzTraP2 26.3.1", "known_error": "In our only tests with gaps over 1 eV in r²SCAN, on three oxides and TiCoSb, whose gaps reach 2.2 eV, it fell short of all 14 measured coefficients, typically by a third."}, "notes": ["BoltzTraP2 interpolated the bands from 144 k-points that symmetry leaves distinct, and misses further points near the edges by about 1 meV.", "Each mass is that of one parabolic band with as many electrons and the same conductivity or Seebeck coefficient.", "The values without an axis are for grains of all orientations side by side.", "While one sign of carrier conducts, the coefficient depends on how the relaxation time changes with energy, and not on its length. The second set of values has scattering in proportion to the density of states, which in doped crystals missed measurements by more, nearly always falling short, and sometimes had the wrong sign.", "Doping only moves the Fermi level in the static crystal's bands, which is crude at 10²¹ per cm³. Phonon drag and polarons are left out, and whether the crystal can be so doped or so heated isn't calculated.", "The remaining notes are on the crystal's structure and ground state.", "The gap in r²SCAN+rVV10 is typically 20 to 30% too narrow, by our tests."], "caution": "Some of these results are doubtful; see the notes after them.", "values": {"net_doping_per_cm3": [1e+18, 1e+19, 1e+20, 1e+21], "seebeck_coefficient_microvolt_per_K": {"300 K": [-390, -201, -63, null], "600 K": [-483, -288, -120, null], "900 K": [-542, -346, -168, null]}, "seebeck_coefficient_with_scattering_by_density_of_states_microvolt_per_K": {"300 K": [-338, -156, -36, null], "600 K": [-428, -235, -74, null], "900 K": [-480, -285, -108, null]}, "seebeck_coefficient_by_axis_microvolt_per_K": {"a": {"300 K": [-390, -201, -63, null], "600 K": [-482, -287, -119, null], "900 K": [-540, -344, -165, null]}, "c": {"300 K": [-394, -205, -68, null], "600 K": [-492, -297, -132, null], "900 K": [-561, -365, -191, null]}}, "conductivity_over_relaxation_time_1e18_per_ohm_m_s": {"300 K": [0.08, 0.79, 7.1, null], "600 K": [0.075, 0.74, 6.9, null], "900 K": [0.071, 0.7, 6.6, null]}, "conductivity_over_relaxation_time_by_axis_1e18_per_ohm_m_s": {"a": {"300 K": [0.11, 1.1, 9.9, null], "600 K": [0.1, 1.0, 9.5, null], "900 K": [0.097, 0.97, 9.1, null]}, "c": {"300 K": [0.018, 0.17, 1.7, null], "600 K": [0.017, 0.17, 1.7, null], "900 K": [0.017, 0.17, 1.7, null]}}, "fermi_level_above_the_conduction_band_bottom_eV": {"300 K": [-0.05, 0.02, 0.16, null], "600 K": [-0.16, -0.04, 0.14, null], "900 K": [-0.29, -0.11, 0.12, null]}, "conductivity_mass_in_electron_masses": {"300 K": [0.35, 0.36, 0.39, null], "600 K": [0.38, 0.38, 0.41, null], "900 K": [0.4, 0.4, 0.43, null]}, "seebeck_mass_in_electron_masses": {"300 K": [0.45, 0.45, 0.47, null], "600 K": [0.46, 0.46, 0.48, null], "900 K": [0.49, 0.49, 0.52, null]}, "highest_power_factor_over_relaxation_time_1e10_W_per_m_K2_s": {"300 K": 3.6, "600 K": 12, "900 K": 25}, "doping_at_that_power_factor_per_cm3": {"300 K": 3e+19, "600 K": 8e+20, "900 K": 8e+20}, "seebeck_coefficient_at_that_power_factor_microvolt_per_K": {"300 K": -135, "600 K": -53, "900 K": -75}, "with_a_coefficient_of_at_least_100_microvolt_per_K": {"highest_power_factor_over_relaxation_time_1e10_W_per_m_K2_s": {"600 K": 9.9, "900 K": 22}, "doping_at_that_power_factor_per_cm3": {"600 K": 9e+19, "900 K": 4e+20}, "seebeck_coefficient_at_that_power_factor_microvolt_per_K": {"600 K": -129, "900 K": -100}}, "gap_of_these_bands_eV": 2.37}, "structure": {"cell": {"a": 5.564, "c": 4.335}, "sites": [["Ba", "1a", 0, 0, 0], ["Y", "1d", 0.5, 0.5, 0.5], ["Se", "2e", 0, 0.5, 0.5], ["F", "1c", 0.5, 0.5, 0]], "relaxed_in": "r²SCAN+rVV10", "starting_structure": "a calculated one from the Alexandria database"}, "ground_state": {"method": "r²SCAN+rVV10", "program": "dft", "energy_above_hull_meV_per_atom": 53, "magnetic_order": "none"}, "notes_on_the_results": {"notes": ["The bands are r²SCAN's, corrected by a fit to HSE06's own levels at 54 k-points. Near the edges the fit misses a point that is left out of it by about 1 meV, on average.", "The bands have a gap of 2.37 eV, against a gap of 1.96 eV in r²SCAN with spin–orbit coupling.", "Within 0.3 eV of their bottom, the conduction bands have minima at Γ (one valley).", "A null Seebeck coefficient at one doping is where the Fermi level would lie over 0.5 eV beyond the gap, which wasn't calculated.", "The highest power factor is sought among the dopings of 10¹⁷ to 10²¹ per cm³ that give the coefficient the carriers' own sign, and leave the Fermi level within 0.5 eV of the gap. At 600 and 900 K it is still rising at one of those limits. At 600 and 900 K its coefficient is under 100 μV/K in size, so the carriers' own conduction of heat would leave a poor thermoelectric."]}, "run_times": {"this_property": ["r²SCAN single point, 2 runs (5 atoms): 5 s (72 k-points) and 9 s (300 k-points) on 4 vCPUs (AMD EPYC).", "r²SCAN single point with band energies, 2 runs (5 atoms, 72 k-points): 7 s (bands at 6 k-points) and 8 s (bands at 55 k-points) on 4 vCPUs (AMD EPYC).", "r²SCAN+SOC single point with band energies, 2 runs (5 atoms, 72 k-points): 17 s (bands at 12 k-points) and 29 s (bands at 42 k-points) on 4 vCPUs (Intel Xeon).", "r²SCAN+SOC single point with band energies, 2 runs (5 atoms, 72 k-points): 9 s (bands at 60 k-points) and 23 s (bands at 74 k-points) on 16 vCPUs (Intel Xeon).", "Gaussian-process model of a hybrid's correction to the bands, 3 runs: 1 to 2 s each on 4 vCPUs (AMD EPYC), summing to 5 s.", "HSE06+SOC single point with band energies, 2 runs (5 atoms, 54 k-points, light settings): 26 s (bands at 19 k-points) and 46 s (bands at 23 k-points) on 16 vCPUs.", "BoltzTraP2, band interpolation and Boltzmann transport (5 atoms, 6 bands, 144 irreducible k-points): 6 s on 4 vCPUs (AMD EPYC).", "BoltzTraP2, band interpolation and search for valleys (5 atoms, 6 bands, 144 irreducible k-points): 3 s on 4 vCPUs (AMD EPYC).", "Together these used 34 vCPU-minutes."]}}